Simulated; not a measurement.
{"formula": "LaY2Pd2AgIn3", "space_group": "Amm2", "property": "electric field gradients and quadrupole couplings", "method": {"name": "r²SCAN", "program": "our DFT code", "known_error": "In our tests on 74 crystals, 83 quadrupole couplings of various elements lay typically 10% from the measured ones, and within 25% four times in five, though small ones can be far off."}, "notes": ["The gradients are for atoms at rest. Vzz is the tensor's principal value of largest size. A coupling is the size of eQVzz/h, for the isotope's tabulated quadrupole moment Q (Stone, IAEA, INDC(NDS)-0833, 2021). A site's number counts its element's sites in the structure's order.", "Spin–orbit coupling is left out, which can move the gradients at and beside In. In our tests it moved some heavy elements' by next to nothing, and Bi's in Bi₂Se₃ by over half.", "The gradient at Pd is what is left of large parts that cancel. In our repeats of gradients over 0.3 × 10²¹ V/m² that passed our other checks, our DFT code's and VASP's sizes differed by over a quarter at 3 of 36 sites of Pd and 12 of 55 of Pt."], "caution": "Some of these results are doubtful; see the notes after them.", "structure": {"cell": {"a": 3.884, "b": 13.584, "c": 7.863}, "sites": [["La", "2a", 0, 0, 0], ["Y", "4d", 0, 0.205, 0.3805], ["Pd", "4e", 0.5, 0.1689, 0.0848], ["Ag", "2a", 0, 0, 0.5861], ["In", "2b", 0.5, 0, 0.3294], ["In", "4e", 0.5, 0.1355, 0.7141]], "relaxed_in": "r²SCAN", "starting_structure": "a calculated one from the Open Quantum Materials Database"}, "values": {"sites": {"La": {"Vzz_1e21_V_per_m2": 2.26, "asymmetry": 0.19, "isotope": "139La", "quadrupole_coupling_size_MHz": 11.3, "highest_NQR_line_MHz": 2.4}, "Y": {"Vzz_1e21_V_per_m2": 2.99, "asymmetry": 0.31}, "Pd": {"Vzz_1e21_V_per_m2": 16.0, "asymmetry": 0.15, "isotope": "105Pd", "quadrupole_coupling_size_MHz": 256, "highest_NQR_line_MHz": 76.4}, "Ag": {"Vzz_1e21_V_per_m2": 4.21, "asymmetry": 0.2}, "In1": {"Vzz_1e21_V_per_m2": -9.08, "asymmetry": 0.16, "Vzz_axis": "along b", "isotope": "115In", "quadrupole_coupling_size_MHz": 170, "highest_NQR_line_MHz": 28.2}, "In2": {"Vzz_1e21_V_per_m2": -10.5, "asymmetry": 0.25, "Vzz_axis": "at 38° to its shortest bond (to Pd)", "isotope": "115In", "quadrupole_coupling_size_MHz": 196, "highest_NQR_line_MHz": 32.5}}}, "ground_state": {"method": "r²SCAN", "program": "our DFT code", "energy_above_hull_meV_per_atom": 24, "magnetic_order": "none"}, "notes_on_the_results": {"notes": ["By Löwdin's projections, In1's p orbital along the axis of Vzz holds 0.93 electrons, and the two across it 0.75 each on average; In2's p orbital along the axis of Vzz holds 0.91 electrons, and the two across it 0.78 each on average. These counts move charge from anions to cations, so they compare only between sites with like neighbours, and to about 0.03 electron. In our tests an imbalance of under 0.2 electron followed the gradient poorly.", "At La, Y, Pd and Ag, a coarser mesh of k-points may change the gradient by up to a quarter, or by 0.04 × 10²¹ V/m² where it is small."]}, "run_times": {"this_property": ["Our DFT code, r²SCAN single point with electric field gradients, 2 runs (9 atoms): 26 s (896 k-points) and 47 s (1,872 k-points) on 16 vCPUs (AMD EPYC).", "Our DFT code, r²SCAN single point (9 atoms, 480 k-points): 72 s on 4 vCPUs (AMD EPYC).", "Together these used 24 vCPU-minutes."]}}